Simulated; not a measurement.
{"formula": "C5H5NO3S", "space_group": "P2_1/c", "property": "relaxed structure and formation energy", "method": {"name": "r²SCAN+rVV10", "program": "dft", "known_error": "On molecular and organic crystals with hydrogen in our tests, none with a Hubbard U, it put 14 formation energies 0.1 eV per atom below their measured enthalpies, and made volumes 5% too small, on average. Its competing phases and elements may have used any of our builds. Put on one zero, their energies agreed within 0.13 meV per atom in nine of ten, but about one magnetic run in fifty ended in another state."}, "notes": ["The hull is built from a list of measured and predicted phases of these elements, in the same method. Most of those were relaxed by a learned potential and then loosely by DFT, which in a few left the potential's cell as it was.", "The formation energy leaves out zero-point energy, which matters with so much hydrogen, and in our tests those of compounds rich in N–H bonds lay 0.06 to 0.19 eV per atom below their measured enthalpies.", "The cohesive energy is relative to free atoms, and not to free molecules.", "An organic compound can lie far above the hull and still keep, since its bonds change only over high barriers.", "The groups are judged by their atoms' distances, and leave out bonds to metals.", "A label such as C1 counts that element's sites, in the structure's order.", "The formation energy is relative to graphite, H₂ molecules, O₂ molecules, N₂ molecules and orthorhombic S₈.", "In a crystal of molecules, the gap in r²SCAN+rVV10 was typically 35 to 45% narrower than by G₀W₀ in our tests."], "structure": {"cell": {"a": 5.187, "b": 15.159, "c": 7.742, "beta": 112}, "sites": [["C", "4e", 0.0746, 0.1241, 0.4239], ["C", "4e", 0.1709, 0.6655, 0.186], ["C", "4e", 0.1556, 0.0861, 0.1508], ["C", "4e", 0.2464, 0.6659, 0.3761], ["C", "4e", 0.2424, 0.0847, 0.3423], ["H", "4e", 0.1366, 0.6263, 0.5954], ["H", "4e", 0.3058, 0.6966, 0.1266], ["H", "4e", 0.272, 0.0559, 0.0758], ["H", "4e", 0.4339, 0.6966, 0.4714], ["H", "4e", 0.4375, 0.0537, 0.4238], ["O", "4e", 0.0985, 0.6226, 0.8073], ["O", "4e", 0.3131, 0.2102, 0.7272], ["O", "4e", 0.3449, 0.0493, 0.7461], ["N", "4e", 0.0841, 0.6256, 0.4519], ["S", "4e", 0.1703, 0.1259, 0.6706]], "relaxed_in": "r²SCAN+rVV10", "before_relaxation": {"source": "a measured one from the Crystallography Open Database", "space_group": "P2_1/c", "cell": {"a": 5.428, "b": 15.583, "c": 7.864, "beta": 112.25}, "sites": [["C", "4e", 0.0905, 0.1246, 0.4344], ["C", "4e", 0.1483, 0.6627, 0.1743], ["C", "4e", 0.1635, 0.0884, 0.1621], ["C", "4e", 0.2245, 0.6632, 0.3636], ["C", "4e", 0.2497, 0.0868, 0.3518], ["H", "4e", 0.084, 0.626, 0.534], ["H", "4e", 0.2566, 0.6877, 0.1205], ["H", "4e", 0.2674, 0.0636, 0.1046], ["H", "4e", 0.3825, 0.6895, 0.4376], ["H", "4e", 0.4105, 0.061, 0.4226], ["O", "4e", 0.0594, 0.6251, 0.7894], ["O", "4e", 0.3357, 0.2068, 0.7368], ["O", "4e", 0.3562, 0.052, 0.7531], ["N", "4e", 0.0677, 0.6253, 0.4391], ["S", "4e", 0.193, 0.1267, 0.6814]]}}, "values": {"formation_energy_eV_per_atom": -0.415, "energy_above_hull_meV_per_atom": 229, "cohesive_energy_eV_per_atom": 4.86, "band_gap_eV": 3.11, "gap_is_direct": false, "least_direct_gap_eV": 3.12, "density_g_per_cm3": 1.87, "volume_Å3_per_atom": 9.41, "magnetic_order": "none", "covalent_groups_of_non_metals_per_formula_unit": {"C5H5NO3S": 1}, "dimensions_of_bonding": 0, "is_polar": false, "nearest_neighbours_Å": {"H–N": 1.04, "C–H": 1.08, "C–C": 1.37, "O–S": 1.45}, "neighbours": {"C1": "2 C at 1.39 Å (120° apart) and 1 S at 1.78 Å", "C2 and C5": "1 H at 1.08 Å and 2 C at 1.37 to 1.39 Å (C–C–C 118 to 119°)", "C3 and C4": "1 H at 1.08 Å, 1 N at 1.34 Å and 1 C at 1.37 to 1.38 Å (N–C–C 120°)", "H1": "1 N at 1.04 Å, facing 1 O at 1.73 Å (N–H···O 160°)", "H2, H3, H4 and H5": "1 C at 1.08 Å", "O1, O2 and O3": "1 S at 1.45 to 1.47 Å", "N": "1 H at 1.04 Å and 2 C at 1.34 Å (C–N–C 123°)", "S": "3 O (1 at 1.45, 1 at 1.46 and 1 at 1.47 Å) and 1 C at 1.78 Å"}, "lowest_mixture_of_other_formulas": [{"formula": "NH4HCO3", "space_group": "Pccn", "share_of_atoms": 0.667, "formation_energy_eV_per_atom": -0.965, "structure_is_from": "the Materials Project"}, {"formula": "C", "share_of_atoms": 0.267}, {"formula": "S", "share_of_atoms": 0.067}], "energy_above_that_mixture_meV_per_atom": 229}, "measured": ["The calculation began from the structure of COD 4506728 (doi:10.1021/cg3007603).", "Measured: volume 10.26 Å³/atom (298 K, diffraction)."], "notes_on_the_results": {"notes": ["DFT reaches this structure both by itself and after a learned potential has taken the relaxation's first steps. No distortion of lower symmetry was looked for, except any that an order of spins or orbitals brings, so the crystal may be unstable against one.", "Its volume ends 8% smaller than in the measured structure from which it began. The calculation leaves out thermal and zero-point expansion.", "The strongest bonds, judged by their lengths, form separate C₅H₅O₃NS groups, and the shortest contact between those is H–O at 1.73 Å. Between atoms other than H it is O–N at 2.72 Å.", "Another structure of this formula, in space group Pbca, made of separate C₅H₅O₃NS molecules whose atoms are bonded differently, lies 2 meV per atom above the crystal, which counts as a tie, and its volume is about 4% larger.", "The relaxed crystal is itself among the listed phases, and the Materials Project or the COD lists a sample in its space group.", "No moments survive from a start with parallel spins.", "The band gap is indirect, from the zone-boundary point k = (0.5, 0, 0) to the zone-boundary point k = (0.5, 0, −0.5). The least direct gap lies at the zone-boundary point k = (0.5, 0, −0.5). Here k is in the reciprocal axes of the conventional cell."]}, "run_times": {"relaxation_and_ground_state": ["The learned potential PET-MAD, first guess at the structure, which DFT may not use (60 atoms): 50 s on 4 vCPUs (AMD EPYC).", "r²SCAN+rVV10 single point, 2 runs (60 atoms, 18 k-points, spin-polarised): 8 to 13 s each on 16 vCPUs (AMD EPYC).", "r²SCAN+rVV10 relaxation, 4 runs (60 atoms): from 19 s (12 k-points, 6 steps) to 30 s (72 k-points, 2 steps) on 16 vCPUs (Intel Xeon), summing to 1.7 min.", "r²SCAN+rVV10 single point with band energies, 2 runs (60 atoms, 20 k-points): 18 s (bands at 56 k-points) and 21 s (bands at 19 k-points) on 16 vCPUs.", "Together these used 47 vCPU-minutes."]}}